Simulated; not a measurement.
{"material": "amorphous SiO₂/largely crystalline HfO₂ with an oxide layer of 75% In and 25% La", "family": "dipole layers between amorphous silica and largely crystalline hafnia", "design": {"dopant": "La", "codopant": "In", "share": 75}, "added_cations_1e14_per_cm2": {"In": 5.44, "La": 1.81}, "method": "Learned potentials made this structure. NEP89 quenched the two films, and PET-MAD relaxed them, and then, with every mass set to 25 u, melted the middle of the stack at 5000 K, held it at 3200 K for 4.5 ps, cooled it to 1400 K in 9 ps and then to 100 K, and relaxed it. r²SCAN at 500 eV (PAW, Γ point, dipole correction) then relaxed it for up to 12 steps, towards 0.12 eV/Å. Atoms tagged 0 stayed where the potentials put them, and those tagged 2 moved as one body. The undoped stacks' and crystalline oxides' values were calculated beforehand in the DFT code, with the same PAW files. A threshold shift is the vacuum step of a blank, which is the same stack with a layer of HfO₂, less this stack's.", "check_against_measurements": "This method missed its check: for six elements, differences between mean shifts were 0.32 V off, where 0.25 was allowed and predicting no change gives 0.44. That supports a large change's direction, and not its size. The other quantities are unchecked. No measured shift was compared for In.", "limits": "There is no silicon channel, gate metal or fixed charge, and the layer was put at the interface by hand. The potentials have no explicit long-range electrostatics. PET-MAD's energies favour large dipoles more than r²SCAN's do, so it probably exaggerates differences between layers. The slab's free faces can set its gap. The melt's height is fixed by an assumed volume for each oxide, which the added thickness mostly repeats.", "note": "This is one small glass. Its step scatters from glass to glass by 0.6 to 1.2 V, depending on the layer, so only the mean of many is a prediction. A state's shares are as the DFT code divides it among the atoms, and another division would give other shares.", "zero_of_the_shifts": "The blank only adds HfO₂ to HfO₂, which should shift nothing, yet its vacuum step lies 0.26 ± 0.05 V from that of the stack with no layer, for an unknown cause. So the zero of these shifts is unsure by about that much, and those from the blank were mostly more negative than the measured ones. This layer's mean shift is negative from the blank and positive from the stack with no layer, so the calculation doesn't show which way it moves a threshold.", "threshold_shift_of_all_cells_V": {"mean": -0.252, "standard_error": 0.069, "cells": 127, "mean_from_the_stack_with_no_layer": 0.016}, "r2SCAN": {"vacuum_step_hafnia_less_silica_eV": -1.483, "slab_gap_eV": 2.903, "highest_filled_state_shares": {"O": 0.95, "Si": 0.0, "Hf": 0.04, "La": 0.0, "In": 0.01}, "lowest_empty_state_shares": {"O": 0.56, "Si": 0.02, "Hf": 0.05, "La": 0.01, "In": 0.36}, "threshold_shift_V": -0.087, "largest_force_left_eV_per_angstrom": 0.086, "dopants": {"In": {"effective_coordination_number": 4.78, "oxygen_bond_angstrom": 2.13, "share_of_its_oxygens_on_Si": 0.29, "share_of_its_oxygens_on_Hf": 0.62}, "La": {"effective_coordination_number": 5.54, "oxygen_bond_angstrom": 2.384, "share_of_its_oxygens_on_Si": 0.27, "share_of_its_oxygens_on_Hf": 0.55}}, "Si_O_Si_bridges": 44, "oxygens_on_one_Si": 8, "O_O_bonds": 0}, "structure_from_the_learned_potentials": {"cell_angstrom": [10.5, 10.5, 29.0], "elements": "O Si Si O O Si Si O O Si O O O O O O Si Si O O O O O Si O O O O O Si O O Si Si Si O O O O O Si O Si O O Si O Si O O O O O O Si Si Si O Si O Si O O O O O Si Si Si O O O O O O O Hf O O Hf Hf O Hf O Hf O O Hf O O O Hf O O Hf O Hf O O Hf O O O O Hf O O O Hf Hf O O O Hf O Hf O Hf O O O Hf O Hf O Hf O O O Hf O O Hf O O Hf O Hf O O O Hf O O O La O O O In O O In In O O O In O In O In O La", "tags": "01110110100100100000110011110000010110001101001101000110001101001101100012212112121121211212222111121122221221122221211121122112121112212211212211111111111111111111", "positions_angstrom": [[3.617, 1.126, 7.368], [0.576, 0.836, 11.587], [8.357, 1.808, 11.804], [8.132, 1.232, 10.284], [2.63, 7.328, 5.542], [6.974, 8.244, 11.771], [3.241, 2.231, 11.432], [6.095, 4.151, 5.779], [7.072, 7.576, 13.311], [1.507, 3.139, 6.164], [9.418, 0.23, 5.996], [2.233, 8.362, 10.027], [2.141, 4.634, 5.925], [0.182, 6.115, 5.988], [4.442, 1.519, 12.256], [10.441, 2.784, 5.832], [6.279, 2.517, 5.969], [1.749, 6.162, 6.318], [7.219, 9.412, 6.847], [8.988, 1.961, 7.918], [5.497, 5.749, 10.439], [9.686, 1.054, 12.428], [2.459, 2.173, 5.268], [8.832, 9.543, 6.948], [5.963, 3.193, 10.268], [5.416, 8.109, 11.261], [10.316, 8.004, 10.576], [1.758, 7.31, 12.411], [9.32, 8.074, 6.552], [2.61, 7.685, 8.637], [4.846, 8.746, 6.308], [6.202, 2.205, 7.568], [6.778, 5.261, 6.769], [5.541, 1.739, 13.441], [9.443, 6.507, 6.924], [0.186, 1.066, 9.999], [7.055, 1.877, 12.79], [1.699, 2.822, 7.759], [9.465, 6.393, 8.555], [7.808, 2.2, 5.517], [9.791, 4.508, 12.341], [7.486, 9.711, 12.134], [3.26, 8.761, 6.085], [9.533, 5.658, 11.222], [5.09, 1.649, 5.252], [9.194, 1.832, 6.294], [3.086, 1.692, 9.904], [1.231, 8.338, 11.308], [9.324, 9.931, 8.447], [7.807, 7.43, 10.599], [3.969, 6.852, 8.951], [2.619, 8.9, 7.563], [6.53, 4.688, 8.269], [1.116, 9.849, 11.885], [5.31, 4.363, 11.23], [3.077, 2.262, 8.395], [6.088, 8.315, 7.215], [6.265, 6.781, 6.724], [9.284, 6.847, 10.162], [5.701, 0.333, 14.299], [3.602, 1.123, 5.738], [1.782, 1.856, 12.041], [8.343, 5.433, 6.424], [1.749, 6.509, 7.925], [1.759, 9.885, 16.263], [9.125, 4.847, 13.862], [5.746, 3.326, 8.646], [9.282, 0.921, 9.167], [5.248, 7.259, 9.869], [5.972, 8.356, 8.847], [3.092, 10.142, 5.235], [4.138, 3.494, 8.496], [4.277, 5.948, 15.574], [0.171, 7.782, 21.742], [0.22, 9.533, 23.696], [9.32, 9.955, 15.106], [1.586, 9.531, 22.222], [6.634, 9.297, 16.188], [3.992, 9.564, 19.74], [6.835, 2.524, 22.24], [10.497, 7.724, 19.607], [5.423, 0.779, 21.752], [7.734, 2.546, 18.299], [6.582, 2.522, 20.031], [9.426, 4.276, 23.332], [9.249, 9.516, 19.856], [8.278, 9.529, 23.762], [0.044, 4.282, 19.587], [6.954, 5.815, 15.929], [7.946, 4.274, 21.953], [4.078, 6.021, 19.484], [6.834, 6.026, 22.24], [3.021, 9.529, 23.756], [8.28, 6.029, 23.762], [1.585, 2.53, 22.219], [6.555, 9.446, 20.069], [5.059, 7.783, 19.633], [9.007, 7.721, 18.055], [1.285, 7.886, 18.098], [6.838, 9.526, 22.236], [1.291, 9.571, 20.018], [3.98, 8.131, 17.627], [5.464, 2.525, 23.712], [5.419, 4.274, 21.754], [1.584, 6.031, 22.222], [2.701, 7.782, 21.938], [6.582, 4.336, 18.22], [7.949, 7.776, 21.948], [9.425, 7.778, 23.332], [5.142, 4.311, 19.647], [6.577, 5.997, 20.124], [5.42, 7.77, 21.753], [8.279, 2.524, 23.765], [9.427, 0.778, 23.331], [5.465, 6.023, 23.712], [0.054, 0.431, 16.208], [0.169, 4.28, 21.74], [5.152, 0.727, 19.682], [1.342, 5.441, 15.471], [9.331, 2.528, 19.611], [0.222, 2.531, 23.697], [2.476, 9.53, 18.083], [6.622, 0.672, 18.259], [4.168, 4.279, 23.334], [5.464, 9.527, 23.703], [2.616, 2.497, 18.456], [1.24, 5.995, 20.056], [2.703, 0.779, 21.936], [1.348, 2.55, 20.127], [4.168, 7.778, 23.334], [4.023, 2.491, 19.907], [9.265, 5.914, 19.819], [10.408, 0.732, 19.655], [2.699, 4.283, 21.938], [0.221, 6.029, 23.698], [7.839, 9.397, 18.402], [0.174, 0.784, 21.74], [4.169, 0.778, 23.332], [1.281, 0.922, 18.159], [3.96, 0.869, 17.764], [7.952, 0.777, 21.945], [7.866, 5.999, 18.422], [3.022, 2.53, 23.748], [3.022, 6.032, 23.753], [4.951, 2.783, 14.549], [2.52, 5.515, 13.459], [5.905, 4.581, 12.701], [8.882, 3.336, 11.7], [1.31, 4.008, 18.02], [7.227, 5.611, 13.852], [9.104, 4.359, 17.672], [0.093, 2.265, 15.652], [10.249, 4.23, 15.794], [5.54, 7.499, 16.244], [6.5, 7.621, 18.193], [6.83, 2.472, 16.45], [4.022, 3.876, 17.722], [5.566, 0.765, 16.328], [9.154, 0.55, 17.82], [7.574, 9.693, 14.201], [0.828, 4.322, 12.664], [5.488, 4.133, 16.121], [3.704, 3.855, 11.487], [2.566, 6.008, 17.427]]}, "structure_after_r2SCAN": {"cell_angstrom": [10.5, 10.5, 29.0], "elements": "O Si Si O O Si Si O O Si O O O O O O Si Si O O O O O Si O O O O O Si O O Si Si Si O O O O O Si O Si O O Si O Si O O O O O O Si Si Si O Si O Si O O O O O Si Si Si O O O O O O O Hf O O Hf Hf O Hf O Hf O O Hf O O O Hf O O Hf O Hf O O Hf O O O O Hf O O O Hf Hf O O O Hf O Hf O Hf O O O Hf O Hf O Hf O O O Hf O O Hf O O Hf O Hf O O O Hf O O O La O O O In O O In In O O O In O In O In O La", "tags": "01110110100100100000110011110000010110001101001101000110001101001101100012212112121121211212222111121122221221122221211121122112121112212211212211111111111111111111", "positions_angstrom": [[3.617, 1.126, 7.368], [0.57, 0.774, 11.573], [8.349, 1.696, 11.703], [8.095, 1.099, 10.215], [2.63, 7.328, 5.542], [6.966, 8.125, 11.659], [3.245, 2.068, 11.39], [6.095, 4.151, 5.779], [7.102, 7.369, 13.153], [1.507, 3.139, 6.164], [9.418, 0.23, 5.996], [2.148, 8.32, 10.01], [2.141, 4.634, 5.925], [0.182, 6.115, 5.988], [4.482, 1.209, 11.971], [10.441, 2.784, 5.832], [6.279, 2.517, 5.969], [1.749, 6.162, 6.318], [7.219, 9.412, 6.847], [8.988, 1.961, 7.918], [5.398, 5.677, 10.5], [9.671, 1.003, 12.396], [2.459, 2.173, 5.268], [8.832, 9.543, 6.948], [6.009, 3.137, 10.243], [5.384, 8.061, 11.239], [10.205, 7.955, 10.608], [1.663, 7.234, 12.362], [9.32, 8.074, 6.552], [2.61, 7.685, 8.637], [4.846, 8.746, 6.308], [6.202, 2.205, 7.568], [6.778, 5.261, 6.769], [5.546, 1.325, 13.18], [9.443, 6.507, 6.924], [0.182, 1.068, 9.996], [7.046, 1.721, 12.666], [1.699, 2.822, 7.759], [9.465, 6.393, 8.555], [7.808, 2.2, 5.517], [9.868, 4.332, 12.086], [7.6, 9.542, 11.962], [3.26, 8.761, 6.085], [9.383, 5.596, 11.194], [5.09, 1.649, 5.252], [9.194, 1.832, 6.294], [3.007, 1.639, 9.858], [1.146, 8.277, 11.284], [9.324, 9.931, 8.447], [7.699, 7.289, 10.45], [3.969, 6.852, 8.951], [2.619, 8.9, 7.563], [6.53, 4.688, 8.269], [1.059, 9.778, 11.866], [5.338, 4.248, 11.241], [3.077, 2.262, 8.395], [6.088, 8.315, 7.215], [6.265, 6.781, 6.724], [9.224, 6.792, 10.126], [5.738, -0.13, 13.914], [3.602, 1.123, 5.738], [1.827, 1.703, 12.078], [8.343, 5.433, 6.424], [1.749, 6.509, 7.925], [1.946, 9.412, 15.793], [9.333, 4.535, 13.67], [5.746, 3.326, 8.646], [9.291, 0.905, 9.141], [5.26, 7.206, 9.852], [5.972, 8.356, 8.847], [3.092, 10.142, 5.235], [4.138, 3.494, 8.496], [4.36, 5.53, 15.192], [0.203, 7.263, 21.245], [0.252, 9.014, 23.2], [9.516, 9.36, 14.781], [1.618, 9.013, 21.725], [6.699, 8.914, 15.866], [4.035, 9.074, 19.291], [6.867, 2.006, 21.743], [10.505, 7.225, 19.104], [5.455, 0.261, 21.255], [7.804, 2.045, 17.818], [6.619, 2.035, 19.554], [9.458, 3.757, 22.835], [9.291, 9.018, 19.354], [8.31, 9.01, 23.265], [0.064, 3.778, 19.102], [7.066, 5.434, 15.629], [7.978, 3.756, 21.456], [4.138, 5.522, 19.043], [6.867, 5.507, 21.743], [3.053, 9.011, 23.259], [8.312, 5.51, 23.265], [1.618, 2.012, 21.722], [6.597, 8.959, 19.572], [5.107, 7.291, 19.165], [9.03, 7.242, 17.556], [1.306, 7.404, 17.61], [6.87, 9.008, 21.738], [1.33, 9.064, 19.541], [4.03, 7.632, 17.197], [5.497, 2.006, 23.215], [5.451, 3.756, 21.257], [1.616, 5.513, 21.724], [2.733, 7.263, 21.441], [6.613, 3.826, 17.726], [7.981, 7.258, 21.451], [9.457, 7.259, 22.835], [5.192, 3.795, 19.168], [6.632, 5.486, 19.626], [5.452, 7.252, 21.256], [8.311, 2.006, 23.268], [9.459, 0.26, 22.834], [5.497, 5.504, 23.216], [0.244, -0.051, 15.781], [0.201, 3.761, 21.243], [5.188, 0.24, 19.214], [1.425, 5.005, 15.114], [9.366, 2.028, 19.169], [0.254, 2.012, 23.2], [2.537, 9.017, 17.645], [6.648, 0.23, 17.789], [4.2, 3.76, 22.837], [5.496, 9.008, 23.206], [2.66, 1.996, 17.981], [1.29, 5.474, 19.537], [2.735, 0.26, 21.439], [1.392, 2.047, 19.63], [4.2, 7.259, 22.837], [4.052, 1.991, 19.452], [9.311, 5.418, 19.288], [10.433, 0.23, 19.174], [2.731, 3.765, 21.441], [0.253, 5.51, 23.201], [7.864, 8.927, 17.889], [0.206, 0.266, 21.243], [4.201, 0.259, 22.835], [1.32, 0.401, 17.694], [3.978, 0.384, 17.335], [7.984, 0.259, 21.448], [7.88, 5.513, 17.896], [3.054, 2.011, 23.252], [3.054, 5.513, 23.256], [4.858, 2.224, 14.366], [2.543, 5.379, 13.188], [5.966, 4.396, 12.71], [8.861, 3.216, 11.485], [1.317, 3.48, 17.508], [7.5, 5.411, 13.588], [9.151, 3.823, 17.219], [0.327, 1.764, 15.177], [10.42, 3.701, 15.472], [5.598, 7.112, 15.785], [6.535, 7.142, 17.728], [6.971, 2.025, 15.939], [4.07, 3.381, 17.276], [5.545, 0.428, 15.906], [9.2, 0.105, 17.344], [7.711, 9.411, 14.011], [0.93, 4.185, 12.13], [5.576, 3.733, 15.667], [3.768, 3.664, 11.527], [2.631, 5.515, 17.075]]}, "run_times": ["melt and quench of 2 cells with the learned potential PET-MAD, 64 runs (164 atoms): 2,007 to 5,425 s each on 4 vCPUs (AMD EPYC, Intel Xeon).", "r²SCAN relaxation, 127 runs (164 atoms): 134 to 1,088 s each on 16 vCPUs (AMD EPYC, Intel Xeon).", "HSE06 single point, 4 runs (164 atoms): 428 to 749 s each on 16 vCPUs (AMD EPYC)."]}